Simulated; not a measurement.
{"formula": "CsBiZnTe3", "space_group": "Cmcm", "property": "refractive index and optical absorption", "method": {"name": "r²SCAN with spin–orbit coupling, by independent particles, with the shift that would give HSE06's gap without the coupling, and without excitons, local fields or phonons", "program": "dft", "known_error": "In our tests it missed 15 measured gaps of compounds of Tl, Pb or Bi by 0.4 eV on average, mostly too low, and eight refractive indices were 4% too high."}, "notes": ["Each transition is smeared by 0.1 eV, which limits how well an onset is placed.", "The remaining notes are on the crystal's structure and ground state.", "The ground state's two gaps alone don't show whether spin–orbit coupling has inverted the bands.", "Without spin–orbit coupling, the gap in r²SCAN+rVV10 of a compound of Pb, Bi or Po can be far wider than the real one, as it is in PbTe and Bi₂Te₃.", "With spin–orbit coupling a gap in r²SCAN+rVV10 is usually too narrow, unless the bands are inverted, so it needn't be nearer the real one than the gap without."], "caution": "Some of these results are doubtful; see the notes after them.", "structure": {"cell": {"a": 4.457, "b": 16.581, "c": 11.798}, "sites": [["Cs", "4c", 0, 0.2585, 0.25], ["Bi", "4a", 0, 0, 0], ["Zn", "4c", 0, 0.5453, 0.25], ["Te", "4c", 0, 0.9461, 0.25], ["Te", "8f", 0, 0.3734, 0.5564]], "relaxed_in": "r²SCAN+rVV10", "starting_structure": "a calculated one, made by putting other elements into a structure from the Materials Project or the Crystallography Open Database and relaxing it with the learned potential PET-OMat"}, "values": {"refractive_index_at_long_wavelengths": 3.61, "electronic_permittivity": 13.0, "refractive_index_at_589_nm": 3.3, "refractive_index_at_589_nm_by_polarisation": {"along a": 4.12, "along b": 3.55, "along c": 2.69}, "birefringence_at_long_wavelengths": 1.311, "birefringence_at_589_nm": 1.428, "abbe_number": null, "onset_of_direct_absorption_at_1_per_μm_eV": 0.75, "onset_above_band_gap_eV": 0.2, "onset_of_direct_absorption_at_10_per_μm_eV": 1.31, "direct_absorption_at_589_nm_per_μm": 35, "efficiency_of_an_ideal_solar_cell_0.5_μm_thick_by_direct_absorption_percent": 15.2}, "ground_state": {"method": "r²SCAN+rVV10", "program": "dft", "energy_above_hull_meV_per_atom": 1, "magnetic_order": "none"}, "notes_on_the_results": {"notes": ["Every transition is moved up by 0.24 eV, which without the coupling would make the least direct gap 1.14 eV, as in HSE06. The coupling narrows r²SCAN's least direct gap by 0.45 eV, to 0.45 eV, which the shift makes 0.69 eV. It narrows r²SCAN's band gap by 0.36 eV, and the same change turns the 0.90 eV in HSE06 into 0.55 eV.", "The absorption at 589 nm is rough: near that height above the edge, a sum on this k-mesh without the coupling is up to 80% off the converged absorption. The absorption that is given below without the coupling is the converged one.", "Some polarisation reaches 1 per μm at 0.72 eV, and at 1.10 eV all of them do, a spread of 0.38 eV. By axis, it is first reached at 0.76 eV along a, 1.10 eV along b and 0.72 eV along c.", "Up to 8 eV, the mean ε₂, smoothed by 0.1 eV, has peaks of 11 at 1.5 eV and 11 at 4.3 eV.", "Light of 589 nm lies above the direct gap, so the index there is the real part of a complex one, which we haven't tested and which can change fast with the wavelength. The mean index doesn't rise from 656 nm to 486, where it is 3.49 and 2.92, so it has no Abbe number.", "Sunlight (AM1.5G) offers 64.9 mA/cm² above the band gap of 0.55 eV, of which a film 500 nm thick on a mirror, with no reflection at its front, absorbs 58.4 by direct transitions. With only the radiative loss of a perfect absorber with that gap, a film's efficiency would be 15.2%.", "Without the coupling, by the same functional and shift, absorption would reach 1 per μm at 1.14 eV, which is 0.24 eV above its band gap of 0.90 eV; the spread between polarisations would be 1.43 eV; at 589 nm the absorption would be 29 per μm and the index 3.16; a film's efficiency would be 23.7%."]}, "run_times": {"this_property": ["r²SCAN single point, 2 runs (12 atoms): 13 s (24 k-points) and 37 s (120 k-points) on 4 vCPUs (Intel Xeon).", "r²SCAN single point with band energies, 2 runs (12 atoms, 81 k-points): 8 s (bands at 47 k-points) and 11 s (bands at 83 k-points) on 16 vCPUs (AMD EPYC).", "r²SCAN single point with band energies (12 atoms, 81 k-points, bands at 20 k-points): 42 s on 4 vCPUs (Intel Xeon).", "HSE06 single point with band energies (12 atoms, 48 k-points, bands at 5 k-points): 29 s on 32 vCPUs (AMD EPYC).", "r²SCAN+SOC single point with band energies (12 atoms, 48 k-points, with a search for the band edges over many further k-points): 15 s on 16 vCPUs (AMD EPYC).", "r²SCAN+SOC ground state and band symmetries (12 atoms, 144 k-points): 2.2 min on 16 vCPUs (AMD EPYC).", "r²SCAN+SOC single point with independent-particle optics (12 atoms, 108 k-points, 864-point k-mesh for the optics, 316 bands): 8.7 min on 16 vCPUs (AMD EPYC).", "r²SCAN single point with independent-particle optics (12 atoms, 108 k-points, 864-point k-mesh for the optics, 158 bands): 43 s on 16 vCPUs (AMD EPYC).", "r²SCAN single point with independent-particle optics (12 atoms, 96 k-points, 158 bands, k·p interpolation between the k-points): 3.8 min on 4 vCPUs (Intel Xeon).", "Together these used 3.9 vCPU-hours."]}}